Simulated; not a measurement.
{"formula": "K3In2Bi2", "space_group": "Immm", "property": "optical response and colour of a metal", "method": {"name": "r²SCAN+rVV10", "program": "dft", "known_error": "In our tests on 21 metals, its reflectance near 633 nm missed the measured one by 4 percentage points in the median, but by 19 to 28 in copper, TiN and AuAl₂, and in an earlier test by 38 in VN."}, "notes": ["The spectrum is that of independent particles, without local fields or spin–orbit coupling. The free electrons' damping isn't calculated, but taken as 0.1 eV. The transitions between bands are smeared by 0.1 eV, and their lifetimes, which would smooth peaks and dips, are left out.", "A reflectance is a flat surface's at normal incidence, and the colour is that of its mirror reflection in daylight. They and ε are means over polarisations. The film is free-standing and has that mean ε, and the sunlight is AM1.5G. The sphere is far smaller than the wavelength, and a value for a range is a mean over photon energy.", "The lowest plasmon is taken as the first energy at which ε₁ rises through zero with an ε₂ under 2, or under 5 if that zero is sharp. The strongest peak of energy loss can lie far higher."], "values": {"unscreened_plasma_energy_of_free_electrons_eV": 1.76, "least_unscreened_plasma_energy_over_polarisations_eV": 0.82, "polarisation_of_plasmon_and_onset": "along b", "lowest_plasmon_eV": 1.0, "interband_onset_eV": 2.13, "width_of_clear_window_above_plasmon_eV": 1.13, "reflectance_percent": {"450 nm": 37, "550 nm": 31, "633 nm": 32, "650 nm": 33}, "permittivity_at_633_nm": {"ε1": 6.4, "ε2": 9.6}, "interband_ε2": {"0.5 eV": 0.55, "0.75 eV": 2.0, "1 eV": 4.6, "1.25 eV": 7.2, "1.5 eV": 8.3, "2 eV": 8.9, "3 eV": 11, "5 eV": 3.6}, "colour_CIELAB": {"L*": 63, "a*": 2, "b*": -7, "C*": 8}, "sunlight_absorbed_by_an_opaque_piece_percent": 66, "daylight_through_a_10_nm_film_percent": 44, "width_of_hyperbolic_range_eV": 0.61, "absorption_of_a_small_sphere_in_water_um2_per_um3": {"400 to 700 nm": 9.6, "700 to 1350 nm": 3.8}, "mean_interband_ε2_from_800_to_2500_nm": 4.7}, "structure": {"cell": {"a": 4.669, "b": 5.462, "c": 21.366}, "sites": [["K", "2a", 0, 0, 0], ["K", "4j", 0.5, 0, 0.1846], ["In", "4i", 0, 0, 0.436], ["Bi", "4j", 0.5, 0, 0.3566]], "relaxed_in": "r²SCAN+rVV10", "starting_structure": "a calculated one from the Alexandria database"}, "ground_state": {"method": "r²SCAN+rVV10", "program": "dft", "energy_above_hull_meV_per_atom": 32, "magnetic_order": "none"}, "notes_on_the_results": {"notes": ["The free electrons' plasma energy is 1.76 eV (1.8 along a, 2.3 along b and 0.8 along c). The plasmon is given for light polarised along b, where the crystal conducts best. With the transitions between bands, the lowest plasmon lies at 1.00 eV, where that polarisation's ε₁ rises through zero and ε₂, with the free electrons' part, is 0.90. By axis, the lowest plasmons are: none under 8 eV (a zero at 0.44 eV is too damped) along a, 1.00 eV along b and none under 8 eV (a zero at 0.18 eV is too damped) along c.", "Up to 8 eV, the mean ε₂ of the transitions between bands has local peaks of 9.7 at 1.9 eV and 13 at 2.8 eV. For light polarised along b, the ε₂ of the transitions between bands first reaches 1 at 2.13 eV. It stays under 1 from the plasmon up to 2.13 eV, which is a clear window of 1.13 eV.", "At 633 nm, by axis, ε is 10 + 18i along a, 4.6 + 0.85i along b and 4.4 + 9.8i along c. Depending on the polarisation, it reflects 47% along a, 14% along b and 36% along c, a contrast of 33 points.", "Between 0.5 and 5 eV, a small sphere of it in water absorbs with its most prominent peak at 0.78 eV, where its cross-section for each volume is 20 μm² per μm³ and ε is −3.4 + 1.4i for the polarisation that absorbs most. By 5 eV that cross-section has risen further, to 110. The sphere's plasmon needs ε₁ near −3.5 and a small ε₂.", "From 0.3 eV, the lowest energy that is looked at, to 0.91 eV the crystal is hyperbolic: ε₁ is negative for one polarisation and positive for another, and in both larger in size than ε₂. The loss matters least at 0.55 eV, where ε is 5.7 + 2.1i along a, −12 + 3.5i along b and 15 + 1.7i along c. Its upper end is set by the negative ε₁, and just beyond it ε is −0.96 + 1.1i along b."]}, "run_times": {"this_property": ["r²SCAN+rVV10 single point with independent-particle optics (7 atoms, 243 k-points, 114 bands, k·p interpolation between the k-points): 1.8 min on 4 vCPUs (Intel Xeon)."]}}